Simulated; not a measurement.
{"material": "amorphous SiO₂/largely crystalline HfO₂ with an oxide layer of 50% Na and 50% Zr", "family": "dipole layers between amorphous silica and largely crystalline hafnia", "design": {"dopant": "Zr", "codopant": "Na", "share": 50}, "added_cations_1e14_per_cm2": {"Na": 3.63, "Zr": 3.63}, "method": "Learned potentials made this structure. NEP89 quenched the two films, and PET-MAD relaxed them, and then, with every mass set to 25 u, melted the middle of the stack at 5000 K, held it at 3200 K for 4.5 ps, cooled it to 1400 K in 9 ps and then to 100 K, and relaxed it. r²SCAN at 500 eV (PAW, Γ point, dipole correction) then relaxed it for up to 12 steps, towards 0.12 eV/Å. Atoms tagged 0 stayed where the potentials put them, and those tagged 2 moved as one body. The undoped stacks' and crystalline oxides' values were calculated beforehand in the DFT code, with the same PAW files. A threshold shift is the vacuum step of a blank, which is the same stack with a layer of HfO₂, less this stack's.", "check_against_measurements": "This method missed its check: for six elements, differences between mean shifts were 0.32 V off, where 0.25 was allowed and predicting no change gives 0.44. That supports a large change's direction, and not its size. The other quantities are unchecked. No measured shift was compared for Na. No measured shift was compared for Zr.", "limits": "There is no silicon channel, gate metal or fixed charge, and the layer was put at the interface by hand. The potentials have no explicit long-range electrostatics. PET-MAD's energies favour large dipoles more than r²SCAN's do, so it probably exaggerates differences between layers. The slab's free faces can set its gap. The melt's height is fixed by an assumed volume for each oxide, which the added thickness mostly repeats.", "note": "This is one small glass. Its step scatters from glass to glass by 0.6 to 1.2 V, depending on the layer, so only the mean of many is a prediction. A state's shares are as the DFT code divides it among the atoms, and another division would give other shares.", "zero_of_the_shifts": "The blank only adds HfO₂ to HfO₂, which should shift nothing, yet its vacuum step lies 0.26 ± 0.05 V from that of the stack with no layer, for an unknown cause. So the zero of these shifts is unsure by about that much, and those from the blank were mostly more negative than the measured ones.", "threshold_shift_of_all_cells_V": {"mean": -0.966, "standard_error": 0.083, "cells": 127, "mean_from_the_stack_with_no_layer": -0.701}, "r2SCAN": {"vacuum_step_hafnia_less_silica_eV": 0.113, "slab_gap_eV": 4.011, "highest_filled_state_shares": {"O": 0.94, "Si": 0.0, "Hf": 0.06, "Na": 0.0, "Zr": 0.0}, "lowest_empty_state_shares": {"O": 0.68, "Si": 0.21, "Hf": 0.02, "Na": 0.05, "Zr": 0.03}, "threshold_shift_V": -1.702, "largest_force_left_eV_per_angstrom": 0.1, "dopants": {"Na": {"effective_coordination_number": 3.89, "oxygen_bond_angstrom": 2.331, "share_of_its_oxygens_on_Si": 0.59, "share_of_its_oxygens_on_Hf": 0.41}, "Zr": {"effective_coordination_number": 4.98, "oxygen_bond_angstrom": 2.055, "share_of_its_oxygens_on_Si": 0.33, "share_of_its_oxygens_on_Hf": 0.47}}, "Si_O_Si_bridges": 43, "oxygens_on_one_Si": 10, "O_O_bonds": 0}, "structure_from_the_learned_potentials": {"cell_angstrom": [10.5, 10.5, 29.0], "elements": "O Si O O Si O O O O O O O Si Si O O Si Si O O Si O O O O O O Si Si O Si Si O Si Si Si O Si O O O Si Si O O O O O Si Si O O Si Si O O O O O O Si O O O O Si O O O O Si O O O O Hf O O Hf O O O O O O O Hf O O O O O O Hf O O O O Hf O O O Hf Hf O O Hf Hf O O O O O O O O Hf O Hf O Hf Hf O Hf O Hf O Hf O Hf Hf O Hf O O Hf O Hf Hf O O Hf O Hf Na Zr O Zr O O O O O Zr Na O O Na Zr O O Na", "tags": "111010100010011100000100100111111011000101011111000100100001010010110010122222112211112221212122112212111122211111121222122221212111212122211211111111111111111111", "positions_angstrom": [[2.59, 5.522, 10.229], [0.136, 1.601, 15.86], [10.374, 1.882, 11.146], [10.174, 3.996, 5.401], [6.385, 1.713, 12.033], [6.128, 1.006, 5.878], [5.845, 1.415, 10.505], [4.032, 7.667, 8.502], [0.287, 7.834, 7.716], [8.171, 8.088, 8.066], [6.134, 0.528, 13.038], [9.475, 1.37, 5.792], [5.433, 10.312, 6.773], [2.996, 4.072, 9.643], [9.788, 8.388, 10.028], [7.471, 5.601, 14.693], [9.619, 8.668, 8.466], [2.504, 10.096, 7.034], [2.319, 4.42, 5.779], [2.261, 8.677, 6.232], [0.765, 8.012, 6.172], [6.81, 7.208, 10.112], [1.303, 0.606, 6.662], [10.314, 9.224, 5.561], [2.004, 6.44, 12.632], [5.412, 8.695, 6.455], [7.575, 3.194, 5.702], [2.029, 4.934, 13.288], [3.206, 1.27, 14.662], [3.966, 3.374, 10.745], [5.624, 7.93, 11.048], [8.864, 1.275, 10.979], [10.009, 4.259, 10.093], [4.936, 7.294, 7.198], [4.077, 3.184, 12.361], [0.575, 3.321, 10.874], [6.409, 2.52, 8.005], [6.594, 1.3, 9.066], [6.242, 6.45, 7.645], [1.713, 3.088, 9.747], [8.523, 5.543, 8.624], [2.86, 6.713, 11.28], [10.264, 0.127, 6.446], [8.176, 1.265, 9.504], [1.103, 3.963, 12.294], [1.595, 1.383, 15.11], [4.497, 6.82, 11.53], [4.752, 9.145, 10.369], [9.132, 2.937, 6.109], [0.816, 5.0, 6.033], [6.099, 10.469, 8.256], [2.398, 8.099, 10.584], [6.217, 2.586, 6.38], [9.75, 4.507, 8.498], [10.266, 0.678, 17.168], [9.269, 3.171, 7.713], [0.504, 5.069, 7.631], [4.152, 6.164, 6.321], [0.719, 6.55, 5.468], [3.798, 10.288, 14.494], [3.755, 4.588, 6.552], [3.632, 4.57, 13.062], [2.544, 9.824, 8.626], [3.454, 4.271, 8.116], [8.609, 6.471, 12.507], [7.463, 6.754, 8.638], [3.272, 2.001, 13.136], [9.956, 8.467, 13.24], [3.888, 0.28, 6.632], [4.923, 3.544, 6.053], [3.403, 8.77, 9.503], [9.679, 10.195, 7.908], [9.516, 0.964, 14.847], [2.717, 2.455, 21.579], [10.492, 2.447, 21.774], [4.121, 7.697, 22.069], [2.75, 0.698, 23.53], [8.001, 0.699, 23.531], [1.036, 5.059, 16.748], [3.909, 9.239, 17.603], [10.485, 5.944, 21.778], [7.995, 4.198, 23.545], [1.266, 2.049, 19.179], [6.562, 3.257, 15.633], [1.786, 6.977, 16.808], [4.716, 7.805, 14.882], [9.368, 4.194, 22.07], [2.745, 4.196, 23.54], [0.311, 0.692, 23.589], [9.883, 5.495, 15.48], [2.709, 5.941, 21.582], [6.598, 4.553, 19.702], [7.959, 5.941, 21.584], [8.373, 5.77, 19.38], [7.968, 2.457, 21.584], [10.492, 9.442, 21.77], [6.491, 0.446, 19.524], [10.255, 5.944, 18.189], [1.459, 2.446, 23.162], [7.998, 7.695, 23.535], [4.024, 7.681, 19.961], [5.557, 7.701, 23.599], [3.667, 7.649, 16.558], [9.918, 2.066, 18.761], [7.92, 2.273, 11.89], [9.193, 3.881, 19.787], [4.121, 4.198, 22.069], [6.71, 2.45, 23.166], [5.238, 9.446, 21.778], [5.11, 2.521, 18.413], [9.126, 0.734, 19.94], [4.597, 6.182, 17.47], [9.24, 7.697, 19.852], [3.965, 4.375, 19.996], [7.673, 5.58, 17.542], [0.307, 7.695, 23.594], [8.662, 9.92, 15.981], [5.561, 0.698, 23.592], [9.373, 7.693, 22.066], [5.554, 4.198, 23.598], [7.526, 9.272, 19.58], [4.127, 0.7, 22.066], [2.746, 7.694, 23.537], [6.705, 5.947, 23.17], [5.242, 2.45, 21.777], [6.877, 2.466, 19.65], [5.235, 5.949, 21.783], [3.084, 9.416, 19.424], [2.716, 9.445, 21.581], [5.138, 6.006, 19.372], [10.39, 7.97, 18.004], [7.784, 2.362, 17.868], [1.458, 9.442, 23.162], [6.607, 0.069, 15.941], [7.968, 9.445, 21.582], [3.119, 2.721, 19.239], [0.304, 4.193, 23.596], [9.378, 0.694, 22.064], [6.708, 9.446, 23.164], [3.686, 0.763, 19.907], [1.275, 9.011, 18.858], [1.454, 5.942, 23.166], [6.695, 7.377, 19.475], [5.919, 1.81, 16.702], [5.529, 6.121, 13.664], [5.753, 9.472, 14.279], [8.817, 10.37, 11.681], [8.75, 8.302, 11.735], [6.446, 8.418, 12.339], [7.638, 8.613, 14.765], [2.396, 3.951, 17.686], [1.875, 4.814, 14.856], [5.671, 3.074, 12.594], [8.161, 4.414, 16.113], [7.888, 4.414, 12.613], [9.948, 8.343, 16.017], [4.108, 2.031, 15.765], [4.129, 4.268, 16.186], [9.026, 7.02, 14.455], [10.298, 3.11, 16.485], [8.549, 9.233, 17.886], [0.252, 0.069, 13.099]]}, "structure_after_r2SCAN": {"cell_angstrom": [10.5, 10.5, 29.0], "elements": "O Si O O Si O O O O O O O Si Si O O Si Si O O Si O O O O O O Si Si O Si Si O Si Si Si O Si O O O Si Si O O O O O Si Si O O Si Si O O O O O O Si O O O O Si O O O O Si O O O O Hf O O Hf O O O O O O O Hf O O O O O O Hf O O O O Hf O O O Hf Hf O O Hf Hf O O O O O O O O Hf O Hf O Hf Hf O Hf O Hf O Hf O Hf Hf O Hf O O Hf O Hf Hf O O Hf O Hf Na Zr O Zr O O O O O Zr Na O O Na Zr O O Na", "tags": "111010100010011100000100100111111011000101011111000100100001010010110010122222112211112221212122112212111122211111121222122221212111212122211211111111111111111111", "positions_angstrom": [[2.547, 5.495, 10.205], [0.104, 1.469, 15.672], [10.377, 1.841, 11.093], [10.174, 3.996, 5.401], [6.396, 1.686, 12.029], [6.128, 1.006, 5.878], [5.848, 1.391, 10.498], [4.032, 7.667, 8.502], [0.287, 7.834, 7.716], [8.171, 8.088, 8.066], [6.144, 0.501, 13.02], [9.475, 1.37, 5.792], [5.433, 10.312, 6.773], [2.975, 4.053, 9.623], [9.793, 8.404, 10.02], [7.481, 5.459, 14.508], [9.619, 8.668, 8.466], [2.504, 10.096, 7.034], [2.319, 4.42, 5.779], [2.261, 8.677, 6.232], [0.765, 8.012, 6.172], [6.77, 7.189, 10.077], [1.303, 0.606, 6.662], [10.314, 9.224, 5.561], [1.995, 6.401, 12.606], [5.412, 8.695, 6.455], [7.575, 3.194, 5.702], [2.038, 4.88, 13.222], [3.188, 1.159, 14.49], [3.991, 3.346, 10.658], [5.588, 7.908, 11.001], [8.86, 1.255, 10.961], [10.011, 4.238, 10.08], [4.936, 7.294, 7.198], [4.08, 3.134, 12.271], [0.572, 3.279, 10.84], [6.409, 2.52, 8.005], [6.594, 1.3, 9.066], [6.242, 6.45, 7.645], [1.705, 3.054, 9.706], [8.523, 5.543, 8.624], [2.832, 6.687, 11.25], [10.264, 0.127, 6.446], [8.177, 1.266, 9.48], [1.099, 3.917, 12.247], [1.579, 1.275, 14.94], [4.473, 6.788, 11.466], [4.724, 9.146, 10.359], [9.132, 2.937, 6.109], [0.816, 5.0, 6.033], [6.099, 10.469, 8.256], [2.372, 8.077, 10.562], [6.217, 2.586, 6.38], [9.75, 4.507, 8.498], [10.211, 0.53, 16.956], [9.269, 3.171, 7.713], [0.504, 5.069, 7.631], [4.152, 6.164, 6.321], [0.719, 6.55, 5.468], [3.734, 10.169, 14.274], [3.755, 4.588, 6.552], [3.628, 4.526, 12.949], [2.544, 9.824, 8.626], [3.454, 4.271, 8.116], [8.603, 6.415, 12.346], [7.463, 6.754, 8.638], [3.257, 1.937, 12.985], [9.996, 8.376, 13.145], [3.888, 0.28, 6.632], [4.923, 3.544, 6.053], [3.384, 8.761, 9.501], [9.679, 10.195, 7.908], [9.513, 0.839, 14.631], [2.613, 2.329, 21.342], [10.387, 2.321, 21.537], [4.017, 7.571, 21.832], [2.645, 0.572, 23.293], [7.897, 0.573, 23.293], [0.984, 4.946, 16.629], [3.833, 9.106, 17.376], [10.381, 5.818, 21.541], [7.891, 4.072, 23.308], [1.212, 1.859, 18.936], [6.58, 3.071, 15.374], [1.702, 6.867, 16.675], [4.672, 7.7, 14.71], [9.264, 4.068, 21.832], [2.641, 4.07, 23.302], [0.206, 0.566, 23.352], [9.891, 5.313, 15.272], [2.604, 5.815, 21.345], [6.52, 4.442, 19.467], [7.854, 5.816, 21.347], [8.288, 5.651, 19.149], [7.864, 2.332, 21.346], [10.387, 9.316, 21.533], [6.432, 0.334, 19.214], [10.183, 5.808, 18.017], [1.354, 2.32, 22.924], [7.894, 7.569, 23.298], [3.932, 7.558, 19.724], [5.452, 7.576, 23.362], [3.584, 7.51, 16.359], [9.861, 1.935, 18.554], [7.924, 2.259, 11.863], [9.092, 3.735, 19.553], [4.017, 4.072, 21.832], [6.606, 2.324, 22.929], [5.133, 9.32, 21.54], [5.055, 2.424, 18.181], [9.032, 0.601, 19.701], [4.515, 6.049, 17.259], [9.163, 7.578, 19.631], [3.89, 4.248, 19.766], [7.637, 5.42, 17.304], [0.202, 7.569, 23.357], [8.656, 9.784, 15.776], [5.457, 0.572, 23.354], [9.269, 7.567, 21.829], [5.45, 4.072, 23.361], [7.455, 9.164, 19.335], [4.023, 0.574, 21.828], [2.642, 7.569, 23.299], [6.601, 5.821, 22.932], [5.138, 2.324, 21.539], [6.816, 2.38, 19.429], [5.13, 5.824, 21.546], [3.007, 9.297, 19.2], [2.611, 9.319, 21.344], [5.049, 5.892, 19.166], [10.333, 7.844, 17.827], [7.738, 2.27, 17.635], [1.353, 9.316, 22.924], [6.604, -0.087, 15.806], [7.863, 9.319, 21.345], [3.056, 2.579, 19.032], [0.199, 4.068, 23.358], [9.274, 0.568, 21.827], [6.604, 9.321, 22.926], [3.637, 0.63, 19.674], [1.192, 8.921, 18.661], [1.35, 5.816, 22.928], [6.626, 7.252, 19.219], [5.93, 1.68, 16.516], [5.517, 5.983, 13.594], [5.724, 9.362, 14.168], [8.796, 10.354, 11.656], [8.724, 8.292, 11.716], [6.418, 8.403, 12.267], [7.63, 8.483, 14.555], [2.33, 3.804, 17.508], [1.925, 4.727, 14.782], [5.667, 3.057, 12.537], [8.156, 4.223, 15.913], [7.819, 4.408, 12.428], [9.909, 8.184, 15.834], [4.104, 1.895, 15.586], [4.07, 4.106, 16.064], [9.021, 6.872, 14.32], [10.248, 2.966, 16.312], [8.516, 9.102, 17.666], [0.37, -0.061, 12.966]]}, "run_times": ["melt and quench of 2 cells with the learned potential PET-MAD, 64 runs (162 atoms): 2,088 to 6,656 s each on 4 vCPUs (AMD EPYC, Intel Xeon).", "r²SCAN relaxation, 127 runs (162 atoms): 109 to 982 s each on 16 vCPUs (AMD EPYC, Intel Xeon).", "HSE06 single point, 4 runs (162 atoms): 477 to 1,001 s each on 16 vCPUs (AMD EPYC, Intel Xeon)."]}